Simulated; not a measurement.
{"formula": "CaB6O10", "space_group": "P2_1/c", "property": "effective masses", "method": {"name": "r²SCAN without spin–orbit coupling or phonons, as the bare bands' conductivity masses, averaged over each edge's carriers at 300 K", "program": "The DFT code and BoltzTraP2 26.3.1", "known_error": "We have no test on bands as narrow as its holes', whose masses depend strongly on the functional, and whose real carriers often hop as small polarons, while in our tests the electrons' masses of 12 semiconductors were 8% off HSE06's."}, "notes": ["A carrier's mass is the harmonic mean over directions.", "The distance to the next band is the least at one k-point, among the states within 0.1 eV of the edge.", "Coordinates of k are in the reciprocal axes of the conventional cell.", "The remaining notes are on the crystal's structure and ground state.", "The gap in r²SCAN is typically 20 to 30% too narrow, by our tests."], "values": {"electron_mass_mₑ": 0.67, "electron_masses_by_direction_mₑ": {"at 10° from [10−1]": 0.59, "along b": 0.67, "at 14° from [101]": 0.75}, "electron_density_of_states_mass_mₑ": 0.66, "effective_density_of_conduction_states_at_300_K_per_cm3": 1.3e+19, "conduction_bottom_at": "Γ", "distance_to_the_next_conduction_band_eV": 0.72, "hole_mass_mₑ": 13, "hole_masses_by_direction_mₑ": {"at 2° from [10−1]": 7.1, "at 3° from [101]": 17, "along b": 28}, "hole_density_of_states_mass_mₑ": 13, "effective_density_of_valence_states_at_300_K_per_cm3": 1.2e+21, "valence_top_at": "near k = (0.32, 0, −0.12)", "distance_to_the_next_valence_band_eV": 0.0}, "structure": {"cell": {"a": 9.81, "b": 8.715, "c": 9.094, "beta": 116.8}, "sites": [["Ca", "4e", 0.2208, 0.1155, 0.4611], ["B", "4e", 0.0824, 0.0254, 0.7641], ["B", "4e", 0.0815, 0.735, 0.3776], ["B", "4e", 0.2167, 0.53, 0.5624], ["B", "4e", 0.3251, 0.5542, 0.2532], ["B", "4e", 0.4433, 0.1199, 0.2808], ["B", "4e", 0.4981, 0.2277, 0.0596], ["O", "4e", 0.0237, 0.6331, 0.2495], ["O", "4e", 0.0509, 0.6124, 0.8504], ["O", "4e", 0.1547, 0.0768, 0.9362], ["O", "4e", 0.169, 0.6822, 0.5344], ["O", "4e", 0.1961, 0.033, 0.6982], ["O", "4e", 0.3189, 0.0064, 0.219], ["O", "4e", 0.3741, 0.6382, 0.3966], ["O", "4e", 0.4048, 0.549, 0.1632], ["O", "4e", 0.4216, 0.2308, 0.1531], ["O", "4e", 0.4302, 0.1902, 0.4192]], "relaxed_in": "r²SCAN", "starting_structure": "a calculated one from the Materials Project"}, "ground_state": {"method": "r²SCAN", "program": "dft", "energy_above_hull_meV_per_atom": 0, "magnetic_order": "none"}, "notes_on_the_results": {"notes": ["The valence band comes within 0.02 eV of its top at Γ too."]}, "run_times": {"this_property": ["r²SCAN single point with band energies, 6 runs (68 atoms, 16 k-points): from 12 s (bands at 1 k-point) to 3.2 min (bands at 320 k-points) on 16 vCPUs (AMD EPYC), summing to 9.5 min.", "BoltzTraP2, band interpolation and Boltzmann transport (68 atoms, 13 bands, 395 irreducible k-points): 4 s on 4 vCPUs (AMD EPYC).", "Together these used 2.5 vCPU-hours."]}}